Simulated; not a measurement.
{"formula": "ZnNiSnO4", "space_group": "Imma", "property": "magnetic ground state among collinear orders", "method": {"name": "r²SCAN+U (U = 2.4 eV on Ni)", "program": "dft", "known_error": "On oxides and halides with a U in our tests, it told rightly whether a magnet has a net moment or is an antiferromagnet in 158 of 184, missed measured ordered moments by 0.3 μB on average, and gave an order to 10 of 11 that really have none. Its competing phases and elements may have used one too. Put on one zero, their energies agreed within 0.13 meV per atom in nine of ten, but about one magnetic run in fifty ended in another state."}, "notes": ["The moments are spins alone, and a site's is that within a sphere whose radius is about 0.4 of its atom's shortest bond.", "A label such as O1 counts that element's sites, in the structure's order.", "The values with spin–orbit coupling rest on a further run, with no atom moved and the spins started along c. All the others leave it out.", "In our tests on oxides of divalent Mn or Ni, the gap in r²SCAN with a U was mostly too narrow, by up to 1.8 eV."], "caution": "Some of these results are doubtful; see the notes after them.", "structure": {"cell": {"a": 5.98, "b": 6.229, "c": 8.556}, "sites": [["Zn", "4e", 0, 0.25, 0.6385], ["Ni", "4c", 0.25, 0.25, 0.25], ["Sn", "4a", 0, 0, 0], ["O", "8h", 0, 0.0183, 0.2373], ["O", "8i", 0.2336, 0.25, 0.0042]], "relaxed_in": "r²SCAN+U (U = 2.4 eV on Ni)", "starting_structure": "a calculated one from the Alexandria database"}, "values": {"magnetic_order": "antiferromagnetic", "kind_of_order_is_decided_in_this_method": true, "net_moment_μB_per_formula_unit": 0.0, "site_moments_μB": {"Ni": [1.69, -1.69], "O1": [0.08, -0.08], "O2": [0.04, -0.04]}, "with_spin_orbit": {"sizes_of_spin_moments_μB": {"Ni": 1.69}}, "without_it_on_the_same_k_points": {"sizes_of_spin_moments_μB": {"Ni": 1.69}}, "list_of_orders": [{"order": "the ground state's order (spins opposed in none of the Ni–Ni pairs at 2.99 Å, all at 5.29 Å and none at 6.23 Å)", "energy_meV_per_magnetic_atom": -4.7}, {"order": "spins opposed in none of the Ni–Ni pairs at 2.99 Å, half at 5.29 Å and all at 6.23 Å", "energy_meV_per_magnetic_atom": -3.3}, {"order": "spins opposed in half of the Ni–Ni pairs at 2.99 Å, half at 5.29 Å and all at 6.23 Å", "energy_meV_per_magnetic_atom": -2.1}, {"order": "spins opposed in half of the Ni–Ni pairs at 2.99 Å, half at 5.29 Å and none at 6.23 Å", "energy_meV_per_magnetic_atom": -1.1}, {"order": "parallel spins", "energy_meV_per_magnetic_atom": 0}, {"order": "spins opposed in all of the Ni–Ni pairs at 2.99 Å, none at 5.29 Å and none at 6.23 Å", "energy_meV_per_magnetic_atom": 0.1}]}, "ground_state": {"method": "r²SCAN+U", "program": "dft", "energy_above_hull_meV_per_atom": 7}, "notes_on_the_results": {"notes": ["By their coarse meshes of k-points, the list's energies can be several meV off.", "The crystal lies 7 meV per atom above another structure of this formula, one built by analogy with a form of ZnNiGeO₄, in space group P4_122.", "Spins are parallel out to 2.99 Å, and opposed in all of the Ni–Ni pairs at 5.29 Å and in none at 5.98 Å. The spins form alternating (001) layers, 4.3 Å apart.", "This is the lowest state found from nine collinear starts. The list's distances and energies, per Ni, are from rougher runs with fewer k-points, on the structure relaxed from parallel spins. With the full k-points, and relaxed only where that promised a gain, this state lies 4.7 meV per Ni below parallel spins. Relaxing this order promised next to no gain, so its structure is the one to which the parallel start relaxed. The list leaves out further states, from +1.7 up."]}}